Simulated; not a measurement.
{"formula": "Sc4IrGa3", "space_group": "P4/mmm", "property": "plasma frequency and Fermi velocity", "method": {"name": "r²SCAN", "program": "The DFT code and BoltzTraP2 26.3.1", "known_error": "In our tests on 28 metals, its plasma frequencies missed the measured ones by 13% in the median and were mostly too high, most of all in the magnets Fe and FeSn, at 1.7 and 2.6 times the measured."}, "notes": ["BoltzTraP2 interpolated the bands from 360 irreducible k-points. The sums over the Fermi surface are at 300 K, without spin–orbit coupling. The plasma frequency is Drude's, unscreened. All electrons are taken to have one mean free path λ, which isn't calculated. Correlations that make electrons heavier are left out."], "values": {"plasma_frequency_eV": 3.45, "rms_fermi_velocity_1e5_m_per_s": 4.4, "resistivity_times_mean_free_path_1e-16_ohm_m2": 19.7, "lowest_plasma_frequency_eV": 2.78, "highest_plasma_frequency_eV": 3.74, "resistivity_times_mean_free_path_along_best_axis_1e-16_ohm_m2": 17.0, "resistivity_times_mean_free_path_along_worst_axis_1e-16_ohm_m2": 29.0}, "structure": {"cell": {"a": 3.31, "c": 13.227}, "sites": [["Sc", "2g", 0, 0, 0.1163], ["Sc", "2g", 0, 0, 0.3708], ["Ir", "1c", 0.5, 0.5, 0], ["Ga", "1d", 0.5, 0.5, 0.5], ["Ga", "2h", 0.5, 0.5, 0.243]], "relaxed_in": "r²SCAN", "starting_structure": "a calculated one from the Alexandria database"}, "ground_state": {"method": "r²SCAN", "program": "dft", "energy_above_hull_meV_per_atom": 29, "magnetic_order": "none"}, "notes_on_the_results": {"notes": ["The plasma frequency is 3.74 eV in the ab plane and 2.78 along c, with a root mean square of 3.45. On their own k-mesh, these sums have 0.43 states per eV and atom at the Fermi level.", "The resistivity times λ is 17.0 × 10⁻¹⁶ Ω m² in the ab plane and 29.0 along c, with a harmonic mean of 19.7."]}, "run_times": {"this_property": ["r²SCAN single point with band energies, 2 runs (8 atoms, 288 k-points): 15 s (bands at 63 k-points) and 21 s (bands at 156 k-points) on 4 vCPUs (AMD EPYC).", "r²SCAN single point with band energies, 3 runs (8 atoms, 288 k-points): from 11 s (bands at 360 k-points) to 13 s (bands at 320 k-points) on 16 vCPUs (AMD EPYC), summing to 35 s.", "BoltzTraP2, band interpolation and Boltzmann transport, 3 runs (8 atoms, 8 bands): from 7 s (156 irreducible k-points) to 8 s (63 irreducible k-points) on 4 vCPUs (AMD EPYC), summing to 22 s.", "Together these used 13 vCPU-minutes."]}}